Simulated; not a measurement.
{"formula": "Mn5Pd4Au", "space_group": "P4/mmm", "property": "Mössbauer parameters", "of": {"nucleus": "197Au"}, "method": {"name": "r²SCAN", "program": "dft", "known_error": "Those of linear gold(I) were 11 to 38% too small, and those of square-planar gold(III) up to 1.9 mm/s off, most of all where the measured one is near zero. These runs use the DFT code's usual PAW data, as the ground state did."}, "notes": ["The hyperfine field rests on the calculated magnetic order, leaves out its orbital and dipolar parts, which can be as large, and isn't given as a value. It has hardly been tested at this nucleus, and may be several times off.", "Spin–orbit coupling is left out, which can move the gradients at and beside Au. In our tests it moved some heavy elements' by next to nothing, and Bi's in Bi₂Se₃ by over half.", "The gradients are those of the magnetic state, whose order, uneven filling of the orbitals or slight distortion can give a site a gradient or an asymmetry that the structure's symmetry forbids.", "The line was fitted to shifts from −1.47 to +2.45 mm/s, so one outside that range may be further off.", "The remaining notes are on the crystal's structure and ground state.", "r²SCAN can give a metal moments that are too large, or that the real one lacks, and can choose the wrong order.", "r²SCAN's large moments on Mn made several metals' volumes over 5% too large in our tests."], "caution": "The crystal's structure or ground state is in some doubt; see the notes after the results.", "values": {"sites": {"Au": {"isomer_shift_mm_per_s": null, "quadrupole_splitting_mm_per_s": -0.05, "Vzz_1e21_V_per_m2": -0.48, "asymmetry": 0, "Vzz_axis": "along c", "contact_hyperfine_field_T": null}}}, "structure": {"cell": {"a": 2.865, "c": 18.323}, "sites": [["Mn", "1a", 0, 0, 0], ["Mn", "2g", 0, 0, 0.1961], ["Mn", "2g", 0, 0, 0.3927], ["Pd", "2h", 0.5, 0.5, 0.0981], ["Pd", "2h", 0.5, 0.5, 0.2943], ["Au", "1d", 0.5, 0.5, 0.5]], "relaxed_in": "r²SCAN", "starting_structure": "a calculated one from the Alexandria database"}, "ground_state": {"method": "r²SCAN", "program": "dft", "energy_above_hull_meV_per_atom": 13, "magnetic_order": "antiferromagnetic"}, "notes_on_the_results": {"notes": ["The parameters are for atoms at rest. Velocities are for the γ ray of 77.3 keV. The splitting has the sign of eQVzz, for the ground level's tabulated quadrupole moment Q of +547 mb (Stone, IAEA, INDC(NDS)-0833, 2021).", "At Au the isomer shift comes out as +2.94 mm/s.", "At Au, a coarser mesh of k-points changes the quadrupole splitting by 0.01 mm/s.", "At Au the calculation gives a contact hyperfine field of zero.", "By Löwdin's projections in the DFT code, Au's d orbitals hold 9.70 electrons, and dxy + dx²−y² − (dxz + dyz)/2 − dz² is 0.00, with z along the axis of Vzz. These counts move charge from anions to cations, so they compare only between sites with like neighbours, and to about 0.03 electron. A positive imbalance makes Vzz more positive, but uneven p orbitals, which aren't counted, often outweigh it.", "The isomer shift is against a source in Pt, from the density at the nucleus by a straight line that is fitted to the measured shifts of 12 sites. It misses those by nearly a fifth of their range, so the shift isn't given as a value.", "The remaining notes are on the crystal's structure and ground state.", "The crystal's relaxation moved far from the starting structure."]}, "run_times": {"this_property": ["r²SCAN single point with electric field gradients (20 atoms, 648 k-points, spin-polarised): 2.7 min on 16 vCPUs (Intel Xeon).", "r²SCAN single point with electric field gradients on a coarser k-mesh as a check (20 atoms, 288 k-points, spin-polarised): 6.9 min on 4 vCPUs (Intel Xeon).", "r²SCAN single point (20 atoms, 288 k-points, spin-polarised): 32 s on 16 vCPUs (AMD EPYC).", "Together these used 79 vCPU-minutes."]}}